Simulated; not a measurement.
{"formula": "BaSrHfZrO6", "space_group": "P2_1", "property": "lattice thermal conductivity", "of": {"temperature_K": 300}, "method": {"name": "the phonons' Boltzmann equation with three-phonon, four-phonon and isotope scattering, and wave-like tunnelling between branches, on forces from r²SCAN", "program": "The DFT code, phono3py 4.13 and FourPhonon 1.3, with our own scripts for the force constants", "known_error": "In our test of r²SCAN near 300 K on 7 crystals with such strongly damped phonons, it was typically a factor of 1.4 from the measured value, and mostly too low."}, "notes": ["Ba and Sr are ordered here on sites with like surroundings, over which a real sample may mix them at random. The conductivity is the ordered model's. Scattering by disorder is left out, so the disordered alloy's may be several times lower, above all where it mixes unlike masses.", "The conductivity is a mean over directions, for the perfect lattice as it is at 0 K, whether or not that survives to this temperature.", "The force constants were fitted to the forces in 142 randomly displaced supercells, with Born charges found by perturbation theory with r²SCAN.", "The strongest bonds set the cubic forces' share, which says little of a loosely held atom.", "The carriers' medians are weighted by the heat that each mode carries, and that of the free path needn't be the product of the other two. These medians follow whichever modes still carry the heat, so more scattering can raise them.", "Branches are counted from the lowest at each wavevector.", "The phonons' mesh has 315 wavevectors, and a listed mode's share of the heat is that of all its equivalent wavevectors together. The modes nearest Γ also stand for the longer waves that the mesh misses, so their shares, and those of the lowest frequencies, depend on the mesh. The four-phonon rates are sampled at random, so the lifetime and share of a mode that is scattered mostly that way can be far off.", "Tunnelling between branches is in the conductivity, and is left out of the shares of the heat and of the medians.", "An element's sites are numbered in the order in which the structure lists them.", "Wavevectors q are in the reciprocal axes of the conventional cell.", "The values leave out spin–orbit coupling.", "The remaining notes are on the crystal's structure and ground state.", "The gap in r²SCAN is typically 20 to 30% too narrow, by our tests."], "caution": "Some of these results are doubtful; see the notes after them.", "structure": {"cell": {"a": 5.881, "b": 5.869, "c": 8.274, "beta": 90.02}, "sites": [["Ba", "2a", 0.2453, 0, 0.0001], ["Sr", "2a", 0.2508, 0.9831, 0.4999], ["Hf", "2a", 0.2495, 0.4947, 0.2545], ["Zr", "2a", 0.2494, 0.4946, 0.7454], ["O", "2a", 0.0105, 0.7582, 0.7702], ["O", "2a", 0.0123, 0.7567, 0.2298], ["O", "2a", 0.186, 0.504, 0.4993], ["O", "2a", 0.293, 0.4949, 0.0012], ["O", "2a", 0.4876, 0.2353, 0.286], ["O", "2a", 0.4898, 0.2335, 0.714]], "relaxed_in": "r²SCAN", "starting_structure": "a calculated one from the Materials Project"}, "values": {"conductivity_W_per_m_K": 2.0, "conductivity_by_axis_W_per_m_K": {"a": 2.1, "b": 2.2, "c": 1.6}, "isotopically_pure_conductivity_W_per_m_K": 2.0, "conductivity_in_100_nm_grains_W_per_m_K": 1.9, "conductivity_by_axis_within_one_100_nm_grain_W_per_m_K": {"a": 2.0, "b": 2.1, "c": 1.5}, "frequency_below_which_heat_is_carried_in_100_nm_grains_cm-1": {"50%": 129, "90%": 352}, "percent_of_heat_by_the_lowest_three_branches_in_100_nm_grains": 31, "lattice_thermal_diffusivity_mm2_per_s": 0.83, "isochoric_heat_capacity_MJ_per_m3_K": 2.41, "heat_carriers": {"median_free_path_nm": 1.9, "median_speed_km_per_s": 2.2, "median_lifetime_ps": 1.2, "percent_of_heat_capacity_that_carries_half_the_heat": 5.9}, "frequency_below_which_heat_is_carried_cm-1": {"50%": 121, "90%": 345}, "percent_of_heat_by_frequency_cm-1": {"0 to 50": 22, "50 to 100": 24, "100 to 150": 18, "150 to 200": 6, "200 to 250": 5, "250 to 300": 7, "300 to 350": 8, "350 to 400": 3, "400 to 450": 2, "450 to 500": 0, "over 500": 5}, "percent_of_heat_by_branch": {"1": 9, "2": 23, "3": 4, "4": 3, "5": 2, "6": 1, "7 to 60": 57}, "modes_that_carry_the_most_heat": [{"branch": 2, "at": "q = (0, 0, 1/5)", "equivalent_wavevectors": 2, "frequency_cm-1": 28, "speed_km_per_s": 3.3, "lifetime_ps": 26, "percent_of_heat": 4.0}, {"branch": 2, "at": "q = (1/7, 0, 0)", "equivalent_wavevectors": 2, "frequency_cm-1": 28, "speed_km_per_s": 3.3, "lifetime_ps": 26, "percent_of_heat": 4.0}, {"branch": 2, "at": "q = (0, 1/9, 0)", "equivalent_wavevectors": 2, "frequency_cm-1": 22, "speed_km_per_s": 3.4, "lifetime_ps": 23, "percent_of_heat": 2.7}, {"branch": 1, "at": "q = (1/7, 1/9, 0)", "equivalent_wavevectors": 4, "frequency_cm-1": 34, "speed_km_per_s": 3.0, "lifetime_ps": 9.0, "percent_of_heat": 1.8}, {"branch": 4, "at": "q = (0, 0, 1/5)", "equivalent_wavevectors": 2, "frequency_cm-1": 53, "speed_km_per_s": 5.6, "lifetime_ps": 3.6, "percent_of_heat": 1.6}, {"branch": 3, "at": "q = (0, 1/9, 0)", "equivalent_wavevectors": 2, "frequency_cm-1": 40, "speed_km_per_s": 6.1, "lifetime_ps": 3.1, "percent_of_heat": 1.1}, {"branch": 2, "at": "q = (0, 1/9, 1/5)", "equivalent_wavevectors": 4, "frequency_cm-1": 37, "speed_km_per_s": 3.2, "lifetime_ps": 4.6, "percent_of_heat": 1.1}, {"branch": 2, "at": "q = (0, 2/9, 0)", "equivalent_wavevectors": 2, "frequency_cm-1": 43, "speed_km_per_s": 3.0, "lifetime_ps": 13, "percent_of_heat": 1.0}], "heat_capacity_weighted_anharmonic_linewidth_percent_of_frequency": 4.9, "cubic_forces_at_classical_thermal_displacements_percent_of_harmonic": 14, "four_phonon_percent_of_heat_carrying_phonons_scattering": 20, "tunnelling_percent_of_conductivity": 33}, "ground_state": {"method": "r²SCAN", "program": "dft", "energy_above_hull_meV_per_atom": 12, "magnetic_order": "none"}, "notes_on_the_results": {"notes": ["The conductivity would be 23% higher without four-phonon scattering, and 1% lower in the relaxation-time approximation.", "Our own correction for the longest sound waves, which phono3py's mesh samples poorly, gives 6% of the conductivity.", "The grains' walls are taken to scatter every phonon. The conductivity in grains includes 0.67 W/(m K) of tunnelling, which was calculated again with the walls' scattering added to the modes' widths. The values by axis within one grain include tunnelling.", "Tunnelling isn't calculated again for the mean values without four-phonon scattering and with one isotope of each element, but is held at 0.67 W/(m K).", "By the fitted force constants, the lowest optical mode at Γ is 38 cm⁻¹, with 52% of its kinetic energy on O (14% on O1 and 13% on O2), 35% on Sr and 13% on Ba; and the lowest mode of the waves that double the cell, at q = (0, 0, 1/2), is 23 cm⁻¹, with 47% of its kinetic energy on O (13% on O5 and 13% on O6) and 45% on Sr. Under 40 cm⁻¹ the fit can be off by tens of cm⁻¹, and can hide a weak instability. A mode can be low because its atoms are heavy, so these shares needn't show which atom is held most loosely.", "At 300 K its phonons are strongly damped. Heat then also shifts their frequencies, which is left out, and can change the value by a third or more.", "A separate calculation of its harmonic spectrum, by frozen waves, found no imaginary mode at its own wavevectors.", "The remaining notes are on the crystal's structure and ground state.", "An estimate puts this formula's other structure higher. It rests on a stored DFT result in the DFT code's r²SCAN+rVV10, shifted by a fit to the scale of the DFT code's r²SCAN. Only the shift depends on a structure that a learned potential relaxed."]}, "run_times": {"this_property": ["Drawing of randomly displaced supercells: 3 s on 4 vCPUs (AMD EPYC).", "r²SCAN single point, 124 runs: from 9 s (60 atoms, 6 k-points) to 45 s (100 atoms, 4 k-points) on 16 vCPUs, summing to 35 min.", "r²SCAN single point, 22 runs: from 12 s to 18 s (both of those: 60 atoms, 4 k-points) on 4 vCPUs (AMD EPYC), summing to 5.6 min.", "r²SCAN DFPT permittivity and Born charges with their ground state (20 atoms, 36 k-points, further k-points of its own for the field's response): 27 s on 16 vCPUs (AMD EPYC).", "phono3py and FourPhonon, phonon Boltzmann transport with three-phonon scattering and randomly sampled four-phonon processes, after a fit of force constants to given forces (20 atoms, 315 three-phonon q-points): 15 min on 16 vCPUs (AMD EPYC).", "Together these used 14 vCPU-hours."]}}